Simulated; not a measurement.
{"formula": "PmOCl", "space_group": "P4/nmm", "property": "relaxed structure and formation energy", "method": {"name": "r²SCAN", "program": "our DFT code", "known_error": "On compounds of trivalent lanthanides with 4f in the core in our tests, it missed measured volumes by 1.5% and five formation enthalpies by 0.1 eV per atom on average. Its competing phases and elements may have used any of our builds. Put on one zero, their energies agreed within 0.13 meV per atom in nine of ten, but about one magnetic run in fifty ended in another state."}, "notes": ["A learned potential took the relaxation's first steps, and DFT finished it. No distortion of lower symmetry was looked for, except any that an order of spins or orbitals brings, so the crystal may be unstable against one.", "The hull is built from a list of measured and predicted phases of these elements, in the same method. Most of those were relaxed by a learned potential and then loosely by DFT, which in a few left the potential's cell as it was.", "The density takes Pm's mass number as 145.", "The formation energy is relative to double hcp Pm, O₂ molecules and Cl₂ molecules.", "Pm is calculated as trivalent, with its 4f electrons held in the core, so their moment and levels are left out. Its PAW file is pslibrary's, regenerated with an added f projector that was set by agreement with VASP.", "Holding 4f in the core leaves false steps in formation energy from one lanthanide to the next. In our tests against measurement, and relative to La₂O₃, the sesquioxides in plain r²SCAN are bound too weakly by 0.4 eV for each Pr, 0.25 for Nd and 0.1 for Sm, and too strongly by up to 0.1 for Tb to Er and 0.2 for Tm. Gd's and Lu's, with 4f in the valence, are 0.15 and 0.2 too weak on that scale. The steps are smaller in alloys. The energy above the hull mostly cancels these steps. A frozen 4f shell overstates the lanthanides' contraction. In our r²SCAN tests against measured cells, insulators' volumes were typically 2% too large with Pr or Nd and 1 to 2% too small with Dy to Tm, against 0.5% too large with Y, La or Lu.", "Promethium has no stable isotope, so this crystal is radioactive.", "The gap in r²SCAN is usually too narrow, but the 4f levels that are left out, above all Pr's and Tb's, can really lie inside a wide gap, and make the real one narrower still."], "values": {"formation_energy_eV_per_atom": -3.41, "energy_above_hull_meV_per_atom": 0, "band_gap_eV": 5.26, "gap_is_direct": true, "least_direct_gap_eV": 5.26, "density_g_per_cm3": 5.97, "volume_Å3_per_atom": 18.21, "magnetic_order_without_4f_moments": "none", "dimensions_of_bonding": 3, "is_polar": false, "nearest_neighbours_Å": {"Pm–O": 2.32, "Pm–Cl": 3.09}, "neighbours": {"Pm": "4 O at 2.32 Å and 5 Cl (1 at 3.09 and 4 at 3.14 Å) [1 more Cl at 3.69 Å]", "O": "4 Pm at 2.32 Å", "Cl": "5 Pm (1 at 3.09 and 4 at 3.14 Å)"}, "shortest_distances_of_other_pairs_Å": {"Pm–Pm": 3.68}, "lowest_mixture_of_other_formulas": [{"formula": "Pm2O3", "space_group": "Ia-3", "share_of_atoms": 0.556, "formation_energy_eV_per_atom": -3.675, "structure_is_from": "the Materials Project"}, {"formula": "PmCl3", "space_group": "P6_3/m", "share_of_atoms": 0.444, "formation_energy_eV_per_atom": -2.671, "structure_is_by_analogy": true}], "energy_above_that_mixture_meV_per_atom": -181}, "structure": {"origin_choice": 2, "cell": {"a": 4.016, "c": 6.773}, "sites": [["Pm", "2c", 0.25, 0.25, 0.1729], ["O", "2a", 0.75, 0.25, 0], ["Cl", "2c", 0.25, 0.25, 0.6284]], "relaxed_in": "r²SCAN", "before_relaxation": {"source": "a calculated one from the Open Quantum Materials Database", "space_group": "P4/nmm", "origin_choice": 2, "cell": {"a": 4.017, "c": 6.729}, "sites": [["Pm", "2c", 0.25, 0.25, 0.1741], ["O", "2a", 0.75, 0.25, 0], ["Cl", "2c", 0.25, 0.25, 0.6246]]}}, "notes_on_the_results": {"notes": ["Through its 4 O and 5 Cl, Pm shares faces with 4 Pm, edges with 8 Pm, and corners with 4 Pm.", "Learned potentials relaxed some other structures of this formula and put them higher, and DFT didn't calculate them, so one may still be lower. The nearest are in space groups R-3m and Pmmn, and are estimated to lie about 55 and 150 meV per atom higher.", "The relaxed crystal is itself among the listed phases, one built by analogy with a form of SmOCl.", "No moments survive from a start with parallel spins.", "The band gap is direct, at Γ."]}, "run_times": {"relaxation_and_ground_state": ["The learned potential PET-OMat, first guess at the structure, which DFT may not use (6 atoms): 8 s on 4 vCPUs (Intel Xeon).", "Our DFT code, r²SCAN single point, 2 runs (6 atoms): 10 s (96 k-points, spin-polarised) and 11 s (384 k-points) on 4 vCPUs (Intel Xeon).", "Our DFT code, r²SCAN relaxation (6 atoms, 96 k-points, 6 steps): 14 s on 4 vCPUs (Intel Xeon).", "Our DFT code, r²SCAN single point with band energies, 3 runs (6 atoms, 96 k-points): from 6 s (bands at 13 k-points) to 11 s (bands at 78 k-points) on 4 vCPUs (Intel Xeon), summing to 25 s.", "Together these used 4.5 vCPU-minutes."]}}